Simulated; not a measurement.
{"material": "amorphous SiO₂/largely crystalline HfO₂ with an oxide layer of 75% La and 25% Ba", "family": "dipole layers between amorphous silica and largely crystalline hafnia", "design": {"dopant": "La", "codopant": "Ba", "share": 25}, "added_cations_1e14_per_cm2": {"Ba": 1.81, "La": 5.44}, "method": "Learned potentials made this structure. NEP89 quenched the two films, and PET-MAD relaxed them, and then, with every mass set to 25 u, melted the middle of the stack at 5000 K, held it at 3200 K for 4.5 ps, cooled it to 1400 K in 9 ps and then to 100 K, and relaxed it. r²SCAN at 500 eV (PAW, Γ point, dipole correction) then relaxed it for up to 12 steps, towards 0.12 eV/Å. Atoms tagged 0 stayed where the potentials put them, and those tagged 2 moved as one body. The undoped stacks' and crystalline oxides' values were calculated beforehand in the DFT code, with the same PAW files. A threshold shift is the vacuum step of a blank, which is the same stack with a layer of HfO₂, less this stack's.", "check_against_measurements": "This method missed its check: for six elements, differences between mean shifts were 0.32 V off, where 0.25 was allowed and predicting no change gives 0.44. That supports a large change's direction, and not its size. The other quantities are unchecked. No measured shift was compared for Ba.", "limits": "There is no silicon channel, gate metal or fixed charge, and the layer was put at the interface by hand. The potentials have no explicit long-range electrostatics. PET-MAD's energies favour large dipoles more than r²SCAN's do, so it probably exaggerates differences between layers. The slab's free faces can set its gap. The melt's height is fixed by an assumed volume for each oxide, which the added thickness mostly repeats.", "note": "This is one small glass. Its step scatters from glass to glass by 0.6 to 1.2 V, depending on the layer, so only the mean of many is a prediction. A state's shares are as the DFT code divides it among the atoms, and another division would give other shares.", "zero_of_the_shifts": "The blank only adds HfO₂ to HfO₂, which should shift nothing, yet its vacuum step lies 0.26 ± 0.05 V from that of the stack with no layer, for an unknown cause. So the zero of these shifts is unsure by about that much, and those from the blank were mostly more negative than the measured ones.", "threshold_shift_of_all_cells_V": {"mean": -0.888, "standard_error": 0.074, "cells": 128, "mean_from_the_stack_with_no_layer": -0.624}, "r2SCAN": {"vacuum_step_hafnia_less_silica_eV": -1.151, "slab_gap_eV": 4.546, "highest_filled_state_shares": {"Si": 0.0, "O": 0.95, "Hf": 0.04, "La": 0.0, "Ba": 0.0}, "lowest_empty_state_shares": {"Si": 0.0, "O": 0.41, "Hf": 0.56, "La": 0.03, "Ba": 0.01}, "threshold_shift_V": -0.824, "largest_force_left_eV_per_angstrom": 0.084, "dopants": {"Ba": {"effective_coordination_number": 6.24, "oxygen_bond_angstrom": 2.721, "share_of_its_oxygens_on_Si": 0.36, "share_of_its_oxygens_on_Hf": 0.57}, "La": {"effective_coordination_number": 5.2, "oxygen_bond_angstrom": 2.435, "share_of_its_oxygens_on_Si": 0.58, "share_of_its_oxygens_on_Hf": 0.38}}, "Si_O_Si_bridges": 42, "oxygens_on_one_Si": 12, "O_O_bonds": 0}, "structure_from_the_learned_potentials": {"cell_angstrom": [10.5, 10.5, 30.0], "elements": "Si Si O O O Si O Si Si O O Si O O Si O O O O O O Si O O Si Si Si Si O O O Si O O O O Si O Si O O O O O Si O O O Si O O Si O Si O O Si O O O Si O Si O O O O O Si O Si O O O O Hf O Hf O Hf O O Hf O Hf Hf O O Hf O O O Hf O Hf O Hf O O O Hf O Hf O Hf Hf O Hf O O O O O O O O O O O O Hf O O O O Hf Hf O O Hf O O O Hf Hf Hf O Hf O O Hf O O O O O La O O O O La Ba La O O La O La La O O Ba", "tags": "0110110001000111101101101011110110011101111111001001001110100000110001002121111122221222211212122111112211122121112121212212121212222122211122111111111111111111111", "positions_angstrom": [[5.265, 9.789, 6.41], [7.486, 5.799, 9.447], [0.014, 6.692, 12.005], [4.364, 3.748, 6.815], [8.49, 5.02, 10.538], [10.399, 2.147, 12.379], [2.082, 4.79, 7.465], [4.171, 7.804, 8.423], [0.012, 1.104, 7.137], [1.232, 8.528, 10.51], [4.382, 6.175, 8.142], [0.307, 8.926, 6.145], [2.952, 1.602, 7.62], [7.931, 9.932, 13.94], [10.327, 8.124, 11.204], [5.072, 8.363, 17.16], [5.131, 7.086, 12.447], [5.263, 8.869, 7.787], [8.252, 2.65, 9.276], [9.232, 0.992, 12.3], [6.665, 4.502, 8.935], [2.727, 8.292, 11.124], [1.799, 2.939, 9.33], [0.81, 10.486, 6.248], [9.418, 10.314, 13.42], [8.231, 9.89, 6.382], [1.371, 6.421, 12.91], [6.549, 7.6, 11.743], [1.356, 1.406, 12.36], [10.302, 10.451, 14.742], [0.596, 0.721, 8.635], [5.082, 6.74, 14.016], [9.912, 2.995, 13.647], [3.448, 6.298, 5.774], [4.139, 8.991, 5.484], [5.503, 0.178, 15.665], [2.784, 0.703, 11.891], [4.004, 1.352, 12.706], [2.056, 1.378, 8.953], [2.6, 6.901, 11.966], [9.262, 8.148, 10.003], [1.395, 5.054, 13.668], [6.587, 6.831, 10.279], [1.256, 7.668, 14.081], [9.315, 3.728, 9.92], [6.506, 2.808, 11.16], [1.498, 8.148, 5.354], [10.365, 4.466, 8.942], [5.024, 9.152, 15.747], [6.758, 9.815, 5.723], [2.825, 8.132, 7.565], [6.618, 3.005, 9.568], [8.307, 6.558, 8.234], [2.994, 7.885, 5.957], [3.85, 8.127, 9.972], [2.811, 0.748, 10.23], [2.524, 7.921, 15.07], [8.932, 0.849, 6.774], [9.913, 9.063, 12.457], [9.318, 9.075, 5.456], [3.603, 5.219, 7.035], [0.397, 2.699, 7.026], [4.455, 2.186, 7.421], [5.073, 0.924, 6.584], [2.948, 9.567, 12.114], [10.167, 3.077, 11.096], [5.297, 2.321, 8.82], [10.45, 8.149, 7.564], [1.056, 3.74, 8.135], [6.514, 9.175, 11.538], [9.045, 8.014, 8.393], [8.076, 9.159, 7.815], [2.086, 5.706, 24.586], [1.841, 4.836, 17.024], [9.082, 5.706, 24.583], [8.854, 8.427, 18.808], [1.916, 7.882, 16.571], [3.991, 5.849, 20.581], [3.423, 9.288, 15.176], [7.396, 0.61, 20.439], [9.075, 2.897, 24.642], [2.081, 0.456, 24.592], [0.333, 1.748, 24.22], [0.337, 0.494, 22.637], [8.963, 3.234, 19.074], [9.089, 9.585, 23.123], [9.087, 0.458, 24.594], [0.332, 3.221, 22.834], [3.834, 6.996, 24.218], [7.281, 9.769, 18.888], [5.609, 7.1, 20.83], [5.584, 8.146, 24.646], [7.323, 5.977, 20.487], [5.58, 0.456, 24.579], [2.436, 6.497, 17.933], [7.342, 0.489, 22.636], [2.085, 4.334, 23.115], [9.133, 6.961, 20.251], [3.709, 4.916, 18.765], [3.711, 2.448, 19.494], [5.638, 3.17, 19.16], [5.534, 9.79, 20.922], [9.08, 4.332, 23.117], [7.32, 5.742, 22.636], [0.249, 5.588, 20.504], [3.901, 0.667, 20.503], [1.35, 1.463, 19.153], [5.577, 4.336, 23.119], [2.086, 2.898, 24.643], [9.0, 4.516, 20.966], [2.084, 8.148, 24.644], [8.817, 7.994, 16.888], [2.114, 10.083, 21.007], [5.71, 1.755, 20.702], [7.339, 8.467, 22.834], [9.244, 1.696, 20.383], [5.579, 5.704, 24.597], [9.02, 9.708, 20.959], [3.822, 0.487, 22.631], [2.142, 4.923, 21.02], [5.585, 9.578, 23.115], [5.577, 2.896, 24.643], [7.022, 7.239, 18.857], [3.835, 8.463, 22.826], [10.486, 9.703, 18.707], [3.829, 1.747, 24.212], [2.194, 3.26, 18.414], [3.831, 3.21, 22.818], [5.562, 4.53, 20.866], [7.333, 6.996, 24.22], [0.337, 8.467, 22.824], [0.339, 5.744, 22.631], [7.327, 3.216, 22.824], [0.269, 0.288, 20.432], [0.337, 7.0, 24.214], [2.086, 9.584, 23.117], [3.838, 5.74, 22.634], [5.405, 8.546, 19.234], [5.721, 5.306, 14.37], [3.96, 10.154, 18.808], [7.33, 1.75, 24.214], [9.089, 8.146, 24.646], [5.437, 3.241, 17.148], [7.294, 1.966, 18.822], [8.81, 5.414, 14.945], [7.674, 6.928, 12.727], [1.968, 10.445, 17.43], [5.814, 8.034, 14.783], [2.393, 2.144, 16.756], [7.334, 4.553, 18.981], [0.383, 4.03, 19.201], [0.207, 4.059, 15.493], [6.794, 5.787, 16.747], [4.63, 2.509, 15.215], [6.634, 2.476, 14.165], [0.943, 6.785, 19.07], [6.35, 0.728, 12.454], [3.621, 7.438, 19.336], [9.052, 7.674, 14.576], [7.652, 4.366, 13.124], [3.588, 6.74, 14.722], [9.352, 2.982, 17.165], [8.005, 0.866, 16.31]]}, "structure_after_r2SCAN": {"cell_angstrom": [10.5, 10.5, 30.0], "elements": "Si Si O O O Si O Si Si O O Si O O Si O O O O O O Si O O Si Si Si Si O O O Si O O O O Si O Si O O O O O Si O O O Si O O Si O Si O O Si O O O Si O Si O O O O O Si O Si O O O O Hf O Hf O Hf O O Hf O Hf Hf O O Hf O O O Hf O Hf O Hf O O O Hf O Hf O Hf Hf O Hf O O O O O O O O O O O O Hf O O O O Hf Hf O O Hf O O O Hf Hf Hf O Hf O O Hf O O O O O La O O O O La Ba La O O La O La La O O Ba", "tags": "0110110001000111101101101011110110011101111111001001001110100000110001002121111122221222211212122111112211122121112121212212121212222122211122111111111111111111111", "positions_angstrom": [[5.265, 9.789, 6.41], [7.501, 5.779, 9.431], [-0.003, 6.558, 11.807], [4.364, 3.748, 6.815], [8.49, 4.96, 10.512], [10.367, 2.038, 12.257], [2.082, 4.79, 7.465], [4.171, 7.804, 8.423], [0.012, 1.104, 7.137], [1.218, 8.504, 10.44], [4.382, 6.175, 8.142], [0.307, 8.926, 6.145], [2.952, 1.602, 7.62], [8.116, 9.83, 14.031], [10.337, 8.06, 11.155], [5.073, 8.378, 16.892], [5.061, 6.709, 12.303], [5.263, 8.869, 7.787], [8.229, 2.636, 9.156], [9.323, 0.782, 12.262], [6.665, 4.502, 8.935], [2.695, 8.271, 11.086], [1.812, 2.941, 9.323], [0.81, 10.486, 6.248], [9.58, 10.195, 13.456], [8.231, 9.89, 6.382], [1.321, 6.231, 12.732], [6.453, 7.419, 11.74], [1.366, 1.4, 12.326], [10.565, 10.406, 14.718], [0.596, 0.721, 8.635], [4.922, 6.454, 13.882], [9.749, 2.912, 13.449], [3.448, 6.298, 5.774], [4.139, 8.991, 5.484], [5.476, -0.036, 15.068], [2.78, 0.677, 11.86], [3.995, 1.348, 12.661], [2.056, 1.378, 8.953], [2.565, 6.863, 11.894], [9.229, 8.185, 10.002], [1.382, 4.811, 13.384], [6.594, 6.83, 10.216], [1.14, 7.388, 13.981], [9.292, 3.676, 9.845], [6.562, 2.733, 11.133], [1.498, 8.148, 5.354], [10.365, 4.466, 8.942], [4.947, 8.995, 15.41], [6.758, 9.815, 5.723], [2.825, 8.132, 7.565], [6.625, 2.984, 9.543], [8.307, 6.558, 8.234], [2.994, 7.885, 5.957], [3.853, 8.138, 9.966], [2.817, 0.726, 10.209], [2.425, 7.733, 14.912], [8.932, 0.849, 6.774], [10.006, 8.908, 12.503], [9.318, 9.075, 5.456], [3.603, 5.219, 7.035], [0.397, 2.699, 7.026], [4.455, 2.186, 7.421], [5.073, 0.924, 6.584], [2.9, 9.541, 12.086], [10.13, 2.885, 10.932], [5.297, 2.321, 8.82], [10.45, 8.149, 7.564], [1.056, 3.74, 8.135], [6.351, 8.998, 11.704], [9.045, 8.014, 8.393], [8.076, 9.159, 7.815], [1.916, 5.651, 24.348], [1.63, 4.807, 16.83], [8.912, 5.651, 24.344], [8.683, 8.332, 18.634], [1.806, 7.846, 16.4], [3.835, 5.779, 20.344], [3.344, 9.072, 14.879], [7.216, 0.531, 20.218], [8.905, 2.841, 24.404], [1.911, 0.4, 24.354], [0.163, 1.692, 23.982], [0.167, 0.439, 22.398], [8.814, 3.145, 18.881], [8.918, 9.53, 22.884], [8.917, 0.402, 24.356], [0.162, 3.165, 22.596], [3.664, 6.941, 23.98], [7.135, 9.711, 18.651], [5.439, 7.025, 20.607], [5.413, 8.091, 24.407], [7.144, 5.901, 20.261], [5.409, 0.4, 24.34], [2.22, 6.445, 17.763], [7.172, 0.433, 22.398], [1.915, 4.278, 22.877], [8.946, 6.885, 20.08], [3.525, 4.828, 18.536], [3.513, 2.35, 19.239], [5.448, 3.087, 18.956], [5.382, 9.714, 20.69], [8.909, 4.276, 22.878], [7.15, 5.687, 22.398], [0.076, 5.526, 20.288], [3.718, 0.561, 20.223], [1.116, 1.4, 18.824], [5.407, 4.28, 22.881], [1.916, 2.843, 24.405], [8.834, 4.437, 20.74], [1.914, 8.093, 24.406], [8.718, 7.793, 16.74], [1.932, 10.02, 20.756], [5.517, 1.676, 20.465], [7.168, 8.411, 22.595], [9.083, 1.616, 20.176], [5.409, 5.648, 24.359], [8.868, 9.626, 20.708], [3.652, 0.431, 22.393], [1.974, 4.874, 20.788], [5.415, 9.522, 22.877], [5.406, 2.841, 24.405], [6.868, 7.17, 18.651], [3.665, 8.407, 22.587], [10.258, 9.676, 18.403], [3.659, 1.691, 23.974], [2.008, 3.181, 18.173], [3.661, 3.155, 22.579], [5.386, 4.454, 20.637], [7.163, 6.94, 23.982], [0.167, 8.411, 22.585], [0.168, 5.688, 22.393], [7.156, 3.161, 22.586], [0.108, 0.213, 20.146], [0.167, 6.944, 23.976], [1.916, 9.529, 22.879], [3.668, 5.684, 22.396], [5.229, 8.501, 18.979], [5.51, 5.004, 14.276], [3.847, 10.065, 18.561], [7.159, 1.694, 23.976], [8.919, 8.091, 24.408], [5.274, 3.09, 16.936], [7.129, 1.905, 18.642], [8.736, 5.237, 14.842], [7.602, 6.74, 12.676], [1.453, 10.466, 16.877], [5.699, 7.748, 14.57], [2.146, 2.164, 16.423], [7.174, 4.466, 18.757], [0.222, 3.985, 18.985], [0.127, 3.875, 15.314], [6.712, 5.713, 16.573], [4.474, 2.683, 14.902], [6.586, 2.388, 14.104], [0.736, 6.783, 18.896], [6.348, 0.554, 12.571], [3.487, 7.353, 19.072], [8.993, 7.486, 14.474], [7.593, 4.214, 12.989], [3.454, 6.499, 14.636], [9.267, 2.798, 16.994], [7.64, 0.832, 16.267]]}, "run_times": ["melt and quench of 2 cells with the learned potential PET-MAD, 64 runs (163 atoms): 2,052 to 6,384 s each on 4 vCPUs (AMD EPYC, Intel Xeon).", "r²SCAN relaxation, 128 runs (163 atoms): 150 to 1,364 s each on 16 vCPUs (AMD EPYC, Intel Xeon).", "HSE06 single point, 4 runs (163 atoms): 572 to 714 s each on 16 vCPUs (AMD EPYC)."]}